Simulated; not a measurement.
{"formula": "CdGa4As4S", "space_group": "R3m", "property": "point defect", "of": {"defect": "Cd vacancy"}, "method": {"name": "r²SCAN supercell at one k-point, searched from several starting structures in PBEsol, corrected for its size, and set against HSE06's band edges", "program": "VASP 6.6.1, with our DFT code for the band edges and the permittivity, and pydefect 0.10.1 for the correction", "known_error": "This sort of defect wasn't checked systematically, but donors' levels deeper than 0.1 eV were 0.4 eV from measured ones on average, and anion vacancies' 0.6 eV, and localised holes were up to 0.8 eV too deep; formation energies were 0.5 eV off for Schottky and Frenkel pairs, nearly all in halides, and a like calculation of neutral oxygen vacancies was 0.8 eV off."}, "notes": ["Charges from +2 to −2 were calculated, in a supercell of 70 atoms whose images lie 10.6 Å apart. There, at one mean-value k-point, away from Γ, VASP relaxed 22 defect structures with PBEsol, and then, with r²SCAN, the best at each charge that the defect held. A relaxation stops, often at its first step in the second functional, once it is predicted to gain under 4 meV more in the first or 8 meV in the second, and that gain is counted. One that runs out of steps may have up to 50 meV left. The size correction (after Kumagai and Oba) uses a static permittivity of 12.7 to 13.0 by axis.", "At a charge of 0 or above, the vacancy's holes can bond the anions around it in many ways. So further starting structures brought those anions together, or moved one towards the empty site. The most promising new structures, if any, were also relaxed in r²SCAN, and count where it finds them clearly lower. A still lower one isn't ruled out."], "caution": "Some of these results are doubtful; see the notes after them.", "values": {"host_band_gap_eV": 1.24, "stable_charges": [0, -1, -2], "further_charges_may_be_stable": true, "transition_levels": [{"charges": "0/-1", "above_valence_band_eV": null, "below_conduction_band_eV": null}, {"charges": "-1/-2", "above_valence_band_eV": 0.49, "below_conduction_band_eV": 0.75, "kind": "hole localised at the defect"}], "formation_energy_with_fermi_level_at_valence_band_top_eV": {"0": null, "-1": 1.82, "-2": 2.31}, "formation_energy_with_fermi_level_in_mid_gap_eV": 1.07, "growth_for_these_energies": {"favours_the_defect": "most", "chemical_potentials_from_elements_at_0_K_eV": {"Cd": -0.79}, "in_equilibrium_with": ["the phases into which the crystal would decompose, in its place", "elemental As", "solid GaAs from the Materials Project", "solid CdS from the Materials Project", "solid CdGa₂S₄ from the Materials Project"]}, "opposite_growth": {"chemical_potentials_from_elements_at_0_K_eV": {"Cd": 0.0}, "in_equilibrium_with": ["the phases into which the crystal would decompose, in its place", "elemental Cd"], "adds_to_formation_energy_eV": 0.79}, "unpaired_electrons": {"-1": 1, "-2": 0}}, "structure": {"cell": {"a": 4.02, "c": 49.762}, "sites": [["Cd", "3a", 0, 0, 0], ["Ga", "3a", 0, 0, 0.1997], ["Ga", "3a", 0, 0, 0.4016], ["Ga", "3a", 0, 0, 0.5984], ["Ga", "3a", 0, 0, 0.8006], ["As", "3a", 0, 0, 0.0521], ["As", "3a", 0, 0, 0.2492], ["As", "3a", 0, 0, 0.4512], ["As", "3a", 0, 0, 0.8502], ["S", "3a", 0, 0, 0.6447]], "relaxed_in": "r²SCAN", "starting_structure": "a calculated one from the Materials Project"}, "ground_state": {"method": "r²SCAN", "program": "our DFT code", "energy_above_hull_meV_per_atom": 7, "magnetic_order": "none"}, "notes_on_the_results": {"notes": ["Aligned by the mean electrostatic potential, HSE06's valence-band top lies 0.17 eV below r²SCAN's, and its conduction-band bottom 0.22 eV above r²SCAN's, whose gap is 0.85 eV with the supercell's settings. Unless it is said below, a deep level stays put while those edges move, so its depth changes by that edge's shift.", "The level (0/−1) isn't given: a further hole may well be held like the one before it, but this method can't show how deeply. At the level (−1/−2) the hole is localised on a single As (one with 3 Ga neighbours). Its energy is taken from the orbital that it empties, in the distorted cell with that orbital filled, since r²SCAN would spread it out, and moves with the valence-band top from r²SCAN to HSE06. In our tests holes that spread this far over their neighbours came out 0.2 to 0.3 eV too deep in a cell of the usual size. It isn't known whether the defect can turn positive.", "At a charge of −2, its 3 nearest S (at first 2.56 Å away) move about 0.2 Å inwards, and its nearest As (at first 2.59 Å away) moves about 0.3 Å inwards. At a charge of −1 the defect has the localised hole. 55% of its orbital is on one As. The As's 3 bonds to Ga, of 2.44 Å, lengthen by 0.02 Å. The As moves 0.39 Å relative to those neighbours.", "These energies put the crystal 7 meV per atom above its competing phases of other formulas, which is within the functional's error, so it is taken as level with them, which narrows the chemical potentials' range or fixes them.", "The following capture's numbers are only for information, and aren't settled, since the carrier is loosely trapped, and in GaN such a one's emission came out 0.8 eV too low. At a charge of −1 the defect can capture an electron from the conduction-band bottom, which frees 0.75 eV. The atoms then move, by 4.8 amu^½ Å in mass-weighted distance, and give 0.43 eV to phonons, so the emission peaks at 0.32 eV. By the forces that set off that motion, the phonons' mean energy is 15 meV, and so the Huang–Rhys factor is 28. That makes the band 0.19 eV wide at half its height in the cold, and 0.36 eV at 300 K. The two states' parabolas cross 0.06 eV up, which is the classical barrier to capture without light. Any error in HSE06's gap passes into these energies.", "These further numbers aren't settled. A state at a charge of 0 isn't counted, since this method can't put a further, loosely held hole on the same footing as the trapped first one. If it is counted, then by r²SCAN's own states, at +2, +1, 0, −1 and −2, without the trapped one, (0/−1) lies 0.07 eV inside the valence band. A carrier in a wide orbital is counted from its band edge there, and moves with it from r²SCAN to HSE06. The energy of so spread a hole depends on the cell. At its one k-point, the perfect crystal's highest filled level lies 0.21 eV below the valence-band top.", "These numbers aren't settled, and are only for information. With the Fermi level at the valence-band top, the formation energy came out at 1.78 eV or less at a charge of 0. A bound isn't a run's energy, but that of the next charge with a weakly bound carrier added.", "With the Fermi level at the valence-band top, the formation energy is 3.67 eV at a charge of +2 and 4.07 eV at +1. By these runs those charges are never stable, and in a larger cell the defect may not keep them.", "With the Fermi level less than 0.08 eV below the conduction-band bottom its energy is below zero, so it would form until it had pushed the Fermi level back.", "The remaining notes are on the crystal's structure and ground state.", "At its size, the gap in r²SCAN is typically 20 to 40% too narrow, by our tests, and can be under half the real one."]}, "run_times": {"this_property": ["Our DFT code, r²SCAN single point (10 atoms, 49 k-points): 11 s on 4 vCPUs (AMD EPYC).", "Our DFT code, HSE06 single point (10 atoms, 100 k-points): 47 min on 16 vCPUs (AMD EPYC).", "Our DFT code, r²SCAN single point with band energies (10 atoms, 100 k-points, bands at 4 k-points): 13 s on 4 vCPUs (AMD EPYC).", "Our DFT code, r²SCAN DFPT Γ-point phonons, permittivity and Born charges with their ground state (10 atoms, 121 k-points, 484-point k-mesh for the density and further k-points of its own for the field's response): 3.7 min on 16 vCPUs (AMD EPYC).", "pydefect, finite-size charge corrections, 23 runs: 2 to 6 s each on 4 vCPUs, summing to 59 s.", "Its runs, timed or not, include those on the perfect crystal, and any on an element, but not those behind its hull of competing phases."]}}